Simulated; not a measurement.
{"material": "amorphous SiO₂/largely crystalline HfO₂ with an oxide layer of 75% Sm and 25% P", "family": "dipole layers between amorphous silica and largely crystalline hafnia", "design": {"dopant": "Sm", "codopant": "P", "share": 25}, "added_cations_1e14_per_cm2": {"P": 1.81, "Sm": 5.44}, "method": "Learned potentials made this structure. NEP89 quenched the two films, and PET-MAD relaxed them, and then, with every mass set to 25 u, melted the middle of the stack at 5000 K, held it at 3200 K for 4.5 ps, cooled it to 1400 K in 9 ps and then to 100 K, and relaxed it. r²SCAN in our DFT code at 500 eV (PAW, Γ point, dipole correction) then relaxed it for up to 12 steps, towards 0.12 eV/Å. Atoms tagged 0 stayed where the potentials put them, and those tagged 2 moved as one body. The undoped stacks' and crystalline oxides' values were calculated beforehand in our DFT code, with the same PAW files. A threshold shift is the vacuum step of a blank, which is the same stack with a layer of HfO₂, less this stack's. The learned potential is poor for open 4f shells, so it melted Y in place of Sm, and only the DFT relaxation tells the two apart. There Sm is trivalent, with its 4f electrons held in the core, so their levels are left out of the gap. In trials with P alone, no chain of bonds joined the silica to the hafnia in 3 of 16 cells. The shift of such a cell is that of two separate faces with the oxide between them, and not of a bonded gate stack.", "check_against_measurements": "This method missed its check: for six elements, differences between mean shifts were 0.32 V off, where 0.25 was allowed and predicting no change gives 0.44. That supports a large change's direction, and not its size. The other quantities are unchecked. No measured shift was compared for P. No measured shift was compared for Sm.", "limits": "There is no silicon channel, gate metal or fixed charge, and the layer was put at the interface by hand. The potentials have no explicit long-range electrostatics. PET-MAD's energies favour large dipoles more than r²SCAN's do, so it probably exaggerates differences between layers. The slab's free faces can set its gap. The melt's height is fixed by an assumed volume for each oxide, which the added thickness mostly repeats.", "note": "This is one small glass. Its step scatters from glass to glass by 0.6 to 1.2 V, depending on the layer, so only the mean of many is a prediction. A state's shares are as our DFT code divides it among the atoms, and another division would give other shares.", "caution": "Some of these results are doubtful; see the notes after them.", "zero_of_the_shifts": "The blank only adds HfO₂ to HfO₂, which should shift nothing, yet its vacuum step lies 0.26 ± 0.05 V from that of the stack with no layer, for an unknown cause. So the zero of these shifts is unsure by about that much, and those from the blank were mostly more negative than the measured ones.", "threshold_shift_of_all_cells_V": {"mean": -0.531, "standard_error": 0.08, "cells": 126, "mean_from_the_stack_with_no_layer": -0.278}, "r2SCAN": {"vacuum_step_hafnia_less_silica_eV": -0.424, "slab_gap_eV": 4.168, "highest_filled_state_shares": {"O": 0.95, "Si": 0.0, "Hf": 0.04, "P": 0.0, "Sm": 0.01}, "lowest_empty_state_shares": {"O": 0.39, "Si": 0.0, "Hf": 0.61, "P": 0.0, "Sm": 0.0}, "threshold_shift_V": -0.123, "largest_force_left_eV_per_angstrom": 0.094, "dopants": {"P": {"effective_coordination_number": 3.95, "oxygen_bond_angstrom": 1.543, "share_of_its_oxygens_on_Si": 0.12, "share_of_its_oxygens_on_Hf": 0.5}, "Sm": {"effective_coordination_number": 5.55, "oxygen_bond_angstrom": 2.357, "share_of_its_oxygens_on_Si": 0.3, "share_of_its_oxygens_on_Hf": 0.48}}, "Si_O_Si_bridges": 44, "oxygens_on_one_Si": 7, "O_O_bonds": 0}, "structure_from_the_learned_potentials": {"cell_angstrom": [10.5, 10.5, 30.0], "elements": "O O Si Si O O O O O Si O O O Si Si Si O O Si O Si O O Si O Si O Si O O O O O O O Si Si O Si O Si Si Si O O O Si Si O Si O O O O Si O O Si O O O O O O Si O O O O O Si O Hf O O O O Hf Hf Hf O O O O O Hf O Hf O Hf O O O O Hf Hf O O Hf O O O Hf Hf Hf O O O O Hf O O Hf O O Hf Hf O O O O O O O O Hf O Hf O O O O Hf O O O Hf Hf O Hf O O Hf O O P O Sm O O O O Sm O O O O O Sm O Sm Sm O Sm P O", "tags": "0101110001010011111010110011101101100000001000010100000110111011010100112212122211112121211122221212111212221122211211221221111211121221222112121111111111111111111111", "positions_angstrom": [[4.548, 9.423, 6.414], [9.852, 3.432, 9.501], [1.286, 8.733, 9.023], [0.442, 2.33, 10.028], [6.102, 6.996, 17.375], [3.517, 0.834, 10.791], [8.358, 1.677, 8.584], [8.595, 7.397, 7.877], [8.01, 4.345, 7.689], [5.348, 6.273, 10.093], [7.079, 8.586, 5.924], [10.449, 1.057, 10.925], [4.397, 6.359, 8.801], [4.321, 5.8, 7.304], [5.546, 9.394, 13.242], [3.306, 0.863, 12.428], [8.649, 8.652, 10.091], [8.707, 4.652, 12.51], [9.118, 5.941, 11.765], [0.946, 1.65, 8.566], [9.368, 7.384, 9.277], [2.76, 8.645, 8.335], [5.931, 1.301, 9.816], [5.253, 4.32, 11.403], [8.089, 6.135, 5.698], [7.242, 4.876, 6.345], [6.633, 9.545, 11.916], [4.39, 1.835, 9.882], [4.586, 0.229, 13.147], [6.336, 0.711, 5.442], [4.622, 8.097, 13.084], [6.255, 7.579, 10.244], [6.229, 2.314, 7.481], [6.497, 9.367, 14.533], [3.065, 2.386, 12.943], [0.662, 1.818, 6.955], [0.393, 9.435, 6.348], [3.767, 2.085, 8.416], [6.037, 2.273, 5.884], [2.039, 2.406, 6.379], [8.977, 3.139, 8.153], [6.831, 1.205, 8.482], [0.675, 10.29, 11.623], [0.237, 0.528, 6.049], [6.647, 10.227, 7.861], [4.456, 2.57, 5.743], [3.451, 2.866, 6.998], [7.355, 8.416, 11.072], [1.895, 8.942, 5.906], [1.797, 3.379, 12.722], [9.952, 2.892, 6.87], [6.951, 3.549, 5.372], [3.434, 4.455, 7.281], [9.718, 8.455, 5.755], [8.378, 7.651, 6.29], [4.399, 5.803, 11.369], [1.332, 3.18, 11.133], [3.227, 8.516, 6.761], [10.051, 9.456, 12.458], [2.059, 4.849, 13.301], [1.871, 0.118, 12.649], [3.613, 6.975, 6.434], [9.477, 7.864, 14.597], [4.365, 3.234, 10.661], [6.135, 9.835, 6.364], [9.024, 6.067, 10.171], [0.512, 7.299, 9.2], [8.168, 7.438, 12.241], [0.296, 9.447, 7.961], [5.799, 5.492, 6.738], [9.608, 8.05, 13.053], [1.339, 9.391, 10.462], [1.471, 0.1, 23.098], [5.306, 8.854, 22.619], [1.343, 3.594, 21.05], [0.102, 0.104, 24.571], [2.498, 1.947, 19.372], [9.308, 1.85, 24.198], [1.47, 7.1, 23.097], [9.308, 8.848, 24.201], [6.381, 6.19, 14.527], [0.829, 7.049, 16.721], [1.126, 0.052, 21.008], [0.286, 2.131, 18.198], [5.351, 7.103, 24.577], [5.845, 2.901, 17.655], [8.163, 0.1, 24.626], [2.219, 5.249, 20.087], [2.583, 1.85, 22.814], [4.037, 1.867, 20.673], [3.896, 10.396, 20.678], [9.242, 3.131, 20.424], [0.103, 7.103, 24.572], [8.162, 3.601, 24.625], [4.055, 8.849, 24.202], [6.719, 7.1, 23.103], [4.113, 2.386, 16.964], [0.055, 5.356, 22.614], [4.157, 6.319, 17.536], [7.831, 1.85, 22.815], [9.113, 7.47, 20.304], [2.652, 4.709, 18.169], [5.467, 5.192, 20.4], [1.47, 3.6, 23.097], [0.211, 8.701, 20.531], [8.162, 7.099, 24.628], [5.351, 0.102, 24.576], [7.832, 5.351, 22.814], [2.917, 8.065, 17.572], [7.654, 1.773, 20.175], [7.833, 8.85, 22.815], [5.351, 3.602, 24.577], [4.055, 5.35, 24.203], [6.754, 3.66, 21.006], [3.91, 6.461, 19.742], [4.056, 1.849, 24.204], [5.365, 9.147, 20.548], [6.335, 9.111, 18.92], [0.056, 8.854, 22.614], [5.305, 5.355, 22.62], [1.385, 7.117, 20.962], [0.102, 3.602, 24.57], [2.91, 3.601, 24.625], [5.586, 1.898, 19.475], [9.337, 0.444, 19.783], [0.454, 1.858, 20.245], [3.876, 3.99, 20.741], [6.72, 0.099, 23.104], [6.714, 0.094, 21.066], [6.364, 7.092, 20.824], [8.544, 8.615, 17.429], [2.911, 0.1, 24.626], [9.334, 5.244, 20.464], [0.055, 1.855, 22.612], [2.584, 8.85, 22.811], [8.069, 5.418, 18.942], [9.307, 5.35, 24.199], [6.719, 3.601, 23.103], [5.304, 1.856, 22.619], [2.283, 2.805, 17.53], [0.721, 8.775, 18.618], [2.91, 7.1, 24.624], [7.554, 7.566, 18.791], [2.583, 5.35, 22.813], [5.382, 4.665, 18.416], [1.434, 8.346, 17.256], [1.761, 1.662, 15.756], [7.414, 4.39, 14.312], [6.297, 4.927, 10.261], [0.297, 5.21, 19.276], [1.04, 9.561, 16.424], [0.784, 3.82, 16.059], [4.352, 6.087, 13.748], [10.423, 6.723, 12.467], [9.084, 5.197, 15.584], [9.702, 1.887, 15.698], [0.56, 2.744, 13.729], [3.555, 5.952, 15.742], [9.769, 0.075, 17.5], [7.072, 3.464, 16.221], [0.515, 5.861, 14.978], [9.076, 3.82, 17.331], [7.786, 2.092, 18.224], [7.381, 7.769, 15.594], [0.562, 2.443, 15.268], [5.616, 4.097, 12.917]]}, "structure_after_r2SCAN": {"cell_angstrom": [10.5, 10.5, 30.0], "elements": "O O Si Si O O O O O Si O O O Si Si Si O O Si O Si O O Si O Si O Si O O O O O O O Si Si O Si O Si Si Si O O O Si Si O Si O O O O Si O O Si O O O O O O Si O O O O O Si O Hf O O O O Hf Hf Hf O O O O O Hf O Hf O Hf O O O O Hf Hf O O Hf O O O Hf Hf Hf O O O O Hf O O Hf O O Hf Hf O O O O O O O O Hf O Hf O O O O Hf O O O Hf Hf O Hf O O Hf O O P O Sm O O O O Sm O O O O O Sm O Sm Sm O Sm P O", "tags": "0101110001010011111010110011101101100000001000010100000110111011010100112212122211112121211122221212111212221122211211221221111211121221222112121111111111111111111111", "positions_angstrom": [[4.548, 9.423, 6.414], [9.857, 3.433, 9.495], [1.286, 8.733, 9.023], [0.447, 2.334, 10.022], [5.983, 6.857, 17.365], [3.54, 0.803, 10.801], [8.358, 1.677, 8.584], [8.595, 7.397, 7.877], [8.01, 4.345, 7.689], [5.372, 6.248, 10.073], [7.079, 8.586, 5.924], [10.454, 1.066, 10.922], [4.397, 6.359, 8.801], [4.321, 5.8, 7.304], [5.583, 9.343, 13.237], [3.331, 0.818, 12.442], [8.662, 8.642, 10.095], [8.912, 4.652, 12.508], [9.22, 5.952, 11.743], [0.946, 1.65, 8.566], [9.369, 7.378, 9.277], [2.76, 8.645, 8.335], [5.931, 1.314, 9.812], [5.263, 4.276, 11.334], [8.089, 6.135, 5.698], [7.242, 4.876, 6.345], [6.661, 9.525, 11.905], [4.379, 1.82, 9.882], [4.617, 0.189, 13.156], [6.336, 0.711, 5.442], [4.656, 8.061, 13.028], [6.298, 7.536, 10.252], [6.229, 2.314, 7.481], [6.549, 9.263, 14.509], [3.065, 2.336, 12.949], [0.662, 1.818, 6.955], [0.393, 9.435, 6.348], [3.767, 2.085, 8.416], [6.037, 2.273, 5.884], [2.039, 2.406, 6.379], [8.977, 3.139, 8.153], [6.831, 1.205, 8.482], [0.683, 10.301, 11.616], [0.237, 0.528, 6.049], [6.647, 10.227, 7.861], [4.456, 2.57, 5.743], [3.451, 2.866, 6.998], [7.384, 8.383, 11.09], [1.895, 8.942, 5.906], [1.794, 3.326, 12.708], [9.952, 2.892, 6.87], [6.951, 3.549, 5.372], [3.434, 4.455, 7.281], [9.718, 8.455, 5.755], [8.378, 7.651, 6.29], [4.428, 5.761, 11.33], [1.362, 3.156, 11.109], [3.227, 8.516, 6.761], [10.029, 9.497, 12.43], [2.068, 4.793, 13.263], [1.89, 0.074, 12.646], [3.613, 6.975, 6.434], [9.603, 7.864, 14.563], [4.308, 3.24, 10.605], [6.135, 9.835, 6.364], [9.021, 6.056, 10.156], [0.512, 7.299, 9.2], [8.213, 7.411, 12.258], [0.296, 9.447, 7.961], [5.799, 5.492, 6.738], [9.672, 8.068, 13.02], [1.339, 9.404, 10.451], [1.286, -0.003, 23.07], [5.12, 8.751, 22.59], [1.143, 3.53, 21.014], [-0.083, 0.001, 24.542], [2.352, 1.876, 19.361], [9.123, 1.746, 24.17], [1.285, 6.997, 23.068], [9.123, 8.745, 24.172], [6.356, 5.975, 14.481], [0.776, 7.01, 16.869], [0.964, -0.032, 20.992], [0.146, 2.067, 18.18], [5.166, 7.0, 24.548], [5.713, 2.789, 17.61], [7.977, -0.004, 24.598], [2.067, 5.147, 20.036], [2.397, 1.747, 22.786], [3.909, 1.788, 20.65], [3.725, 10.332, 20.658], [9.062, 3.044, 20.371], [-0.082, 7.0, 24.543], [7.977, 3.497, 24.597], [3.87, 8.746, 24.174], [6.534, 6.997, 23.075], [3.979, 2.325, 16.879], [-0.13, 5.253, 22.585], [4.042, 6.242, 17.544], [7.645, 1.747, 22.786], [8.967, 7.368, 20.312], [2.505, 4.596, 18.134], [5.343, 5.079, 20.369], [1.285, 3.497, 23.069], [0.038, 8.632, 20.512], [7.977, 6.996, 24.599], [5.166, -0.001, 24.547], [7.646, 5.248, 22.785], [2.881, 8.065, 17.611], [7.49, 1.651, 20.142], [7.648, 8.746, 22.786], [5.166, 3.499, 24.549], [3.869, 5.246, 24.175], [6.543, 3.513, 20.989], [3.762, 6.362, 19.697], [3.87, 1.746, 24.175], [5.151, 9.039, 20.523], [6.13, 8.982, 18.9], [-0.129, 8.751, 22.586], [5.119, 5.252, 22.591], [1.194, 6.998, 20.921], [-0.083, 3.498, 24.541], [2.725, 3.498, 24.597], [5.433, 1.796, 19.418], [9.19, 0.346, 19.789], [0.299, 1.772, 20.232], [3.704, 3.91, 20.705], [6.535, -0.004, 23.075], [6.53, -0.017, 21.032], [6.188, 7.001, 20.815], [8.443, 8.47, 17.513], [2.725, -0.003, 24.597], [9.236, 5.176, 20.515], [-0.13, 1.752, 22.584], [2.399, 8.747, 22.782], [7.83, 5.316, 19.092], [9.122, 5.247, 24.171], [6.534, 3.497, 23.075], [5.119, 1.752, 22.591], [2.166, 2.687, 17.504], [0.679, 8.805, 18.649], [2.724, 6.997, 24.596], [7.375, 7.456, 18.838], [2.398, 5.247, 22.784], [5.214, 4.537, 18.389], [1.393, 8.334, 17.312], [1.585, 1.537, 15.729], [7.482, 4.144, 14.257], [6.299, 4.882, 10.184], [0.096, 5.087, 19.199], [0.992, 9.49, 16.412], [0.712, 3.741, 16.027], [4.292, 6.001, 13.742], [10.515, 6.807, 12.352], [9.007, 5.279, 15.634], [9.547, 1.916, 15.558], [0.538, 2.704, 13.678], [3.327, 5.96, 15.748], [9.594, 0.026, 17.455], [6.981, 3.454, 16.278], [0.585, 5.866, 15.019], [9.011, 3.821, 17.463], [7.657, 1.92, 18.182], [7.459, 7.534, 15.578], [0.455, 2.395, 15.217], [5.657, 3.956, 12.812]]}, "notes_on_the_results": {"known_limit": "Where our DFT code holds a lanthanide's 4f shell in the core, it uses pslibrary's PAW files with an added f projector. That projector was set by agreement with VASP, so a repeat in VASP isn't wholly independent. "}, "run_times": ["melt and quench of 2 cells with the learned potential PET-MAD, 64 runs (166 atoms): 2,978 to 6,451 s each on 4 vCPUs (AMD EPYC, Intel Xeon).", "r²SCAN relaxation in our DFT code, 128 runs (166 atoms): 169 to 1,270 s each on 16 vCPUs (AMD EPYC, Intel Xeon).", "HSE06 single point in our DFT code, 3 runs (166 atoms): 434 to 578 s each on 16 vCPUs (AMD EPYC)."]}